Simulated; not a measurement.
{"formula": "PdPt6Ge", "space_group": "Fmmm", "property": "plasma frequency and Fermi velocity", "method": {"name": "r²SCAN", "program": "The DFT code and BoltzTraP2 26.3.1", "known_error": "In our tests on 28 metals, its plasma frequencies missed the measured ones by 13% in the median and were mostly too high, most of all in the magnets Fe and FeSn, at 1.7 and 2.6 times the measured."}, "notes": ["BoltzTraP2 interpolated the bands from 2032 irreducible k-points. The sums over the Fermi surface are at 300 K, without spin–orbit coupling. The plasma frequency is Drude's, unscreened. All electrons are taken to have one mean free path λ, which isn't calculated. Correlations that make electrons heavier are left out."], "structure": {"cell": {"a": 5.488, "b": 7.474, "c": 11.875}, "sites": [["Pd", "4a", 0, 0, 0], ["Pt", "8i", 0, 0, 0.2462], ["Pt", "16j", 0.25, 0.25, 0.1219], ["Ge", "4b", 0, 0, 0.5]], "relaxed_in": "r²SCAN", "starting_structure": "a calculated one from the Alexandria database"}, "values": {"plasma_frequency_eV": 4.36, "rms_fermi_velocity_1e5_m_per_s": 3.02, "resistivity_times_mean_free_path_1e-16_ohm_m2": 9.09, "lowest_plasma_frequency_eV": 3.68, "highest_plasma_frequency_eV": 5.24, "resistivity_times_mean_free_path_along_best_axis_1e-16_ohm_m2": 6.68, "resistivity_times_mean_free_path_along_worst_axis_1e-16_ohm_m2": 11.9}, "ground_state": {"method": "r²SCAN", "program": "dft", "energy_above_hull_meV_per_atom": 73, "magnetic_order": "none"}, "notes_on_the_results": {"notes": ["The plasma frequency is 5.24 eV along a, 4.01 along b and 3.68 along c, with a root mean square of 4.36. On their own k-mesh, these sums have 1.22 states per eV and atom at the Fermi level.", "The resistivity times λ is 6.68 × 10⁻¹⁶ Ω m² along a, 10.4 along b and 11.9 along c, with a harmonic mean of 9.09."]}, "run_times": {"this_property": ["r²SCAN single point with band energies (8 atoms, 384 k-points, bands at 129 k-points): 19 s on 4 vCPUs (AMD EPYC).", "r²SCAN single point with band energies, 7 runs (8 atoms, 384 k-points): from 10 s (bands at 320 k-points) to 29 s (bands at 760 k-points) on 16 vCPUs (AMD EPYC), summing to 2.0 min.", "BoltzTraP2, band interpolation and Boltzmann transport, 4 runs (8 atoms, 8 bands): from 5 s (129 irreducible k-points) to 25 s (2,032 irreducible k-points) on 4 vCPUs (AMD EPYC), summing to 45 s.", "Together these used 36 vCPU-minutes."]}}